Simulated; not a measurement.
{"material": "amorphous SiO₂/largely crystalline HfO₂ with an oxide layer of 75% Ba and 25% Ga", "family": "dipole layers between amorphous silica and largely crystalline hafnia", "design": {"dopant": "Ba", "codopant": "Ga", "share": 25}, "added_cations_1e14_per_cm2": {"Ba": 5.44, "Ga": 1.81}, "method": "Learned potentials made this structure. NEP89 quenched the two films, and PET-MAD relaxed them, and then, with every mass set to 25 u, melted the middle of the stack at 5000 K, held it at 3200 K for 4.5 ps, cooled it to 1400 K in 9 ps and then to 100 K, and relaxed it. r²SCAN at 500 eV (PAW, Γ point, dipole correction) then relaxed it for up to 12 steps, towards 0.12 eV/Å. Atoms tagged 0 stayed where the potentials put them, and those tagged 2 moved as one body. The undoped stacks' and crystalline oxides' values were calculated beforehand in the DFT code, with the same PAW files. A threshold shift is the vacuum step of a blank, which is the same stack with a layer of HfO₂, less this stack's.", "check_against_measurements": "This method missed its check: for six elements, differences between mean shifts were 0.32 V off, where 0.25 was allowed and predicting no change gives 0.44. That supports a large change's direction, and not its size. The other quantities are unchecked. No measured shift was compared for Ba. No measured shift was compared for Ga.", "limits": "There is no silicon channel, gate metal or fixed charge, and the layer was put at the interface by hand. The potentials have no explicit long-range electrostatics. PET-MAD's energies favour large dipoles more than r²SCAN's do, so it probably exaggerates differences between layers. The slab's free faces can set its gap. The melt's height is fixed by an assumed volume for each oxide, which the added thickness mostly repeats.", "note": "This is one small glass. Its step scatters from glass to glass by 0.6 to 1.2 V, depending on the layer, so only the mean of many is a prediction. A state's shares are as the DFT code divides it among the atoms, and another division would give other shares.", "zero_of_the_shifts": "The blank only adds HfO₂ to HfO₂, which should shift nothing, yet its vacuum step lies 0.26 ± 0.05 V from that of the stack with no layer, for an unknown cause. So the zero of these shifts is unsure by about that much, and those from the blank were mostly more negative than the measured ones.", "threshold_shift_of_all_cells_V": {"mean": -0.986, "standard_error": 0.088, "cells": 128, "mean_from_the_stack_with_no_layer": -0.721}, "r2SCAN": {"vacuum_step_hafnia_less_silica_eV": -1.175, "slab_gap_eV": 3.783, "highest_filled_state_shares": {"O": 0.94, "Si": 0.0, "Hf": 0.01, "Ba": 0.02, "Ga": 0.03}, "lowest_empty_state_shares": {"O": 0.53, "Si": 0.01, "Hf": 0.2, "Ba": 0.09, "Ga": 0.16}, "threshold_shift_V": -0.647, "largest_force_left_eV_per_angstrom": 0.084, "dopants": {"Ba": {"effective_coordination_number": 4.99, "oxygen_bond_angstrom": 2.664, "share_of_its_oxygens_on_Si": 0.55, "share_of_its_oxygens_on_Hf": 0.45}, "Ga": {"effective_coordination_number": 3.76, "oxygen_bond_angstrom": 1.848, "share_of_its_oxygens_on_Si": 0.12, "share_of_its_oxygens_on_Hf": 0.75}}, "Si_O_Si_bridges": 43, "oxygens_on_one_Si": 10, "O_O_bonds": 0}, "structure_from_the_learned_potentials": {"cell_angstrom": [10.5, 10.5, 29.0], "elements": "O O Si O O O O O O Si Si Si Si O O Si O Si O O O Si Si O O Si O O Si O O O O Si O Si Si O O Si O O O O O O O O Si O O O Si O O O O Si Si Si Si O Si Si O O O O O Si O O Hf O O Hf O Hf Hf O O O Hf Hf O O Hf O Hf O Hf O O O Hf O Hf O O O O O Hf O O O O O O O O O O O O O O O O Hf O O Hf Hf O O O Hf O O Hf Hf O O O Hf O O Hf Hf O Hf Hf Hf O Ba Ba Ba O O Ba O Ba O Ga O O O O Ga Ba", "tags": "11001001010010001110111011101010100111100110100101100101011000010011101021212121212121112222221211111221222211121111211111121122221122221221212211111111111111111", "positions_angstrom": [[9.892, 5.102, 10.213], [4.425, 8.443, 9.682], [0.344, 5.976, 5.998], [9.718, 9.804, 5.186], [10.095, 3.566, 16.445], [4.152, 6.838, 7.684], [7.251, 0.693, 5.07], [1.209, 1.87, 12.884], [0.529, 8.757, 7.305], [6.88, 10.448, 11.221], [0.458, 9.596, 8.677], [3.5, 6.407, 6.258], [6.089, 5.681, 12.436], [6.832, 5.11, 6.548], [0.654, 3.058, 7.729], [5.507, 4.121, 6.416], [6.893, 10.372, 9.573], [9.39, 8.758, 11.038], [7.774, 5.751, 8.882], [6.113, 8.684, 7.69], [2.911, 2.005, 8.626], [3.896, 3.335, 8.895], [8.475, 5.748, 10.369], [4.323, 5.068, 5.801], [0.391, 8.81, 11.799], [1.895, 9.232, 11.214], [4.515, 3.071, 10.399], [5.189, 3.599, 7.924], [1.291, 2.062, 8.818], [5.562, 2.706, 5.544], [6.603, 6.189, 13.855], [8.28, 10.356, 7.274], [6.904, 1.34, 11.951], [6.818, 10.139, 7.957], [4.544, 0.043, 5.154], [8.587, 3.955, 16.885], [3.964, 3.422, 11.856], [5.641, 9.447, 11.731], [9.636, 9.197, 9.503], [5.759, 1.071, 5.708], [3.595, 9.379, 7.305], [5.236, 6.808, 11.608], [7.367, 5.204, 11.488], [9.48, 6.137, 6.927], [7.528, 4.168, 15.728], [8.721, 3.647, 7.278], [3.735, 7.748, 5.296], [1.688, 9.021, 9.603], [0.486, 8.895, 5.671], [0.84, 2.498, 10.338], [8.77, 7.27, 11.079], [1.92, 6.02, 6.475], [4.563, 8.34, 8.109], [10.256, 3.884, 12.58], [1.916, 9.595, 5.226], [2.95, 4.583, 8.851], [0.292, 7.362, 5.101], [4.654, 8.258, 11.261], [2.585, 0.968, 12.865], [8.717, 0.44, 5.802], [3.476, 9.358, 5.676], [0.119, 4.393, 5.519], [10.071, 3.192, 6.513], [0.977, 3.165, 11.859], [9.642, 1.796, 5.801], [0.574, 0.648, 8.301], [3.058, 8.225, 11.764], [2.428, 0.227, 11.399], [3.813, 2.088, 12.816], [8.234, 5.179, 7.415], [8.341, 9.758, 11.727], [5.866, 0.78, 7.304], [6.643, 5.846, 22.403], [8.582, 5.241, 17.984], [4.894, 6.959, 22.112], [8.432, 9.647, 16.428], [6.642, 4.472, 23.875], [4.925, 4.279, 19.741], [1.396, 3.182, 23.503], [8.696, 8.184, 17.82], [3.145, 4.473, 23.874], [6.649, 0.274, 20.377], [8.395, 8.432, 23.499], [3.169, 1.481, 18.54], [1.397, 9.687, 21.916], [4.676, 5.501, 18.128], [8.336, 4.27, 19.858], [10.185, 0.308, 20.146], [3.143, 5.846, 22.4], [3.144, 9.722, 23.875], [10.144, 0.599, 22.399], [10.144, 4.475, 23.876], [3.144, 2.032, 23.93], [6.644, 7.282, 23.928], [1.36, 9.355, 19.796], [1.396, 4.436, 21.919], [10.17, 6.784, 18.352], [10.076, 5.579, 20.169], [6.454, 9.755, 16.084], [4.985, 2.688, 18.197], [3.25, 8.227, 19.92], [8.392, 4.437, 21.92], [8.395, 3.182, 23.502], [1.412, 0.131, 18.251], [10.144, 2.034, 23.927], [3.143, 7.281, 23.925], [4.894, 1.71, 22.112], [10.144, 7.285, 23.927], [6.666, 5.471, 20.257], [1.458, 5.371, 18.26], [5.093, 0.12, 18.453], [8.393, 9.686, 21.915], [10.097, 8.238, 19.957], [8.21, 0.237, 18.387], [10.06, 3.031, 19.785], [3.121, 0.293, 20.232], [8.394, 6.961, 22.111], [1.487, 2.608, 18.219], [6.616, 8.272, 19.646], [6.617, 1.56, 18.797], [1.381, 7.936, 18.199], [3.153, 5.591, 20.247], [10.253, 1.449, 18.345], [6.644, 0.596, 22.402], [2.563, 4.507, 15.629], [3.205, 3.062, 19.977], [10.144, 9.725, 23.868], [1.395, 8.432, 23.499], [4.894, 9.684, 21.918], [1.396, 1.713, 22.112], [8.348, 9.288, 19.805], [1.398, 4.036, 19.803], [4.895, 4.434, 21.917], [6.645, 2.032, 23.928], [6.645, 9.723, 23.874], [4.895, 8.43, 23.501], [3.56, 0.795, 16.579], [8.394, 1.713, 22.111], [3.144, 0.596, 22.403], [3.123, 6.776, 18.5], [1.394, 6.962, 22.11], [4.981, 9.29, 19.944], [10.143, 5.847, 22.403], [4.895, 3.181, 23.501], [2.703, 10.406, 14.003], [1.564, 6.128, 9.771], [6.42, 6.694, 16.63], [8.768, 1.987, 13.437], [8.171, 2.772, 17.992], [4.156, 8.18, 17.252], [1.366, 9.411, 15.779], [9.823, 0.621, 16.473], [9.232, 6.272, 13.882], [10.489, 6.349, 16.316], [1.023, 4.796, 16.392], [5.008, 4.412, 12.636], [9.229, 8.71, 14.974], [6.683, 2.991, 20.138], [2.414, 4.025, 11.808], [4.741, 9.887, 16.718], [4.497, 3.195, 15.396]]}, "structure_after_r2SCAN": {"cell_angstrom": [10.5, 10.5, 29.0], "elements": "O O Si O O O O O O Si Si Si Si O O Si O Si O O O Si Si O O Si O O Si O O O O Si O Si Si O O Si O O O O O O O O Si O O O Si O O O O Si Si Si Si O Si Si O O O O O Si O O Hf O O Hf O Hf Hf O O O Hf Hf O O Hf O Hf O Hf O O O Hf O Hf O O O O O Hf O O O O O O O O O O O O O O O O Hf O O Hf Hf O O O Hf O O Hf Hf O O O Hf O O Hf Hf O Hf Hf Hf O Ba Ba Ba O O Ba O Ba O Ga O O O O Ga Ba", "tags": "11001001010010001110111011101010100111100110100101100101011000010011101021212121212121112222221211111221222211121111211111121122221122221221212211111111111111111", "positions_angstrom": [[9.897, 5.277, 10.442], [4.445, 8.381, 9.686], [0.344, 5.976, 5.998], [9.718, 9.804, 5.186], [10.339, 2.818, 15.985], [4.152, 6.838, 7.684], [7.251, 0.693, 5.07], [1.263, 1.708, 12.792], [0.529, 8.757, 7.305], [6.836, 10.431, 11.235], [0.458, 9.596, 8.677], [3.5, 6.407, 6.258], [6.059, 5.559, 12.43], [6.832, 5.11, 6.548], [0.654, 3.058, 7.729], [5.507, 4.121, 6.416], [6.872, 10.366, 9.58], [9.357, 8.782, 11.027], [7.812, 5.742, 8.876], [6.113, 8.684, 7.69], [2.932, 1.966, 8.525], [3.895, 3.288, 8.862], [8.43, 5.825, 10.381], [4.323, 5.068, 5.801], [0.38, 8.791, 11.744], [1.894, 9.173, 11.154], [4.505, 2.975, 10.348], [5.189, 3.599, 7.924], [1.326, 2.037, 8.767], [5.562, 2.706, 5.544], [6.633, 5.906, 13.868], [8.28, 10.356, 7.274], [6.805, 1.287, 12.026], [6.818, 10.139, 7.957], [4.544, 0.043, 5.154], [8.844, 3.189, 16.473], [3.966, 3.303, 11.812], [5.644, 9.37, 11.736], [9.623, 9.24, 9.498], [5.759, 1.071, 5.708], [3.595, 9.379, 7.305], [5.194, 6.745, 11.701], [7.316, 5.19, 11.422], [9.48, 6.137, 6.927], [7.787, 3.41, 15.305], [8.721, 3.647, 7.278], [3.735, 7.748, 5.296], [1.676, 8.934, 9.548], [0.486, 8.895, 5.671], [0.875, 2.449, 10.277], [8.576, 7.374, 11.011], [1.92, 6.02, 6.475], [4.563, 8.34, 8.109], [10.249, 3.627, 12.526], [1.916, 9.595, 5.226], [2.938, 4.525, 8.848], [0.292, 7.362, 5.101], [4.649, 8.188, 11.269], [2.625, 0.815, 12.712], [8.717, 0.44, 5.802], [3.476, 9.358, 5.676], [0.119, 4.393, 5.519], [10.071, 3.192, 6.513], [1.019, 3.019, 11.812], [9.642, 1.796, 5.801], [0.574, 0.648, 8.301], [3.031, 8.141, 11.717], [2.469, 0.168, 11.201], [3.849, 1.923, 12.704], [8.234, 5.179, 7.415], [8.357, 9.829, 11.727], [5.866, 0.78, 7.304], [6.928, 4.878, 21.976], [8.867, 4.445, 17.586], [5.179, 5.991, 21.685], [8.733, 8.932, 16.01], [6.926, 3.505, 23.448], [5.189, 3.358, 19.319], [1.68, 2.214, 23.076], [9.042, 7.434, 17.374], [3.43, 3.505, 23.447], [6.95, -0.669, 19.949], [8.679, 7.464, 23.072], [3.437, 0.587, 18.136], [1.681, 8.72, 21.489], [4.934, 4.604, 17.713], [8.611, 3.383, 19.432], [10.476, -0.624, 19.752], [3.428, 4.878, 21.974], [3.428, 8.755, 23.448], [10.429, -0.369, 21.972], [10.429, 3.508, 23.449], [3.429, 1.064, 23.503], [6.929, 6.314, 23.501], [1.658, 8.441, 19.384], [1.68, 3.469, 21.492], [10.463, 5.942, 17.94], [10.364, 4.655, 19.763], [6.757, 9.049, 15.724], [5.273, 1.835, 17.799], [3.518, 7.275, 19.573], [8.677, 3.469, 21.493], [8.679, 2.214, 23.076], [1.686, -0.747, 17.847], [10.429, 1.066, 23.5], [3.428, 6.314, 23.498], [5.179, 0.743, 21.686], [10.429, 6.317, 23.5], [6.939, 4.559, 19.816], [1.688, 4.514, 17.841], [5.362, -0.697, 18.093], [8.677, 8.719, 21.488], [10.378, 7.33, 19.545], [8.542, -0.551, 18.002], [10.312, 2.123, 19.348], [3.398, -0.653, 19.803], [8.678, 5.994, 21.684], [1.764, 1.747, 17.793], [6.911, 7.382, 19.139], [6.904, 0.693, 18.404], [1.692, 7.073, 17.778], [3.408, 4.65, 19.813], [10.558, 0.562, 17.964], [6.928, -0.372, 21.975], [2.869, 3.907, 15.28], [3.472, 2.141, 19.564], [10.428, 8.757, 23.442], [1.68, 7.464, 23.072], [5.178, 8.716, 21.491], [1.68, 0.746, 21.685], [8.64, 8.423, 19.367], [1.662, 3.147, 19.362], [5.18, 3.467, 21.49], [6.93, 1.064, 23.502], [6.929, 8.755, 23.447], [5.179, 7.462, 23.074], [3.838, -0.068, 16.194], [8.678, 0.745, 21.684], [3.428, -0.372, 21.976], [3.385, 5.87, 18.106], [1.678, 5.994, 21.683], [5.244, 8.362, 19.481], [10.428, 4.88, 21.976], [5.18, 2.213, 23.074], [2.694, 10.14, 13.723], [1.588, 6.119, 9.719], [6.751, 5.986, 16.497], [8.946, 1.586, 13.401], [8.369, 2.01, 17.546], [4.539, 7.405, 17.071], [1.637, 8.665, 15.343], [10.107, -0.09, 16.068], [9.306, 5.759, 13.563], [10.725, 5.607, 15.905], [1.256, 4.057, 15.908], [5.01, 4.282, 12.575], [9.582, 8.101, 14.545], [6.97, 2.071, 19.766], [2.423, 3.916, 11.794], [5.054, 9.084, 16.353], [4.872, 2.624, 15.162]]}, "run_times": ["melt and quench of 2 cells with the learned potential PET-MAD, 64 runs (161 atoms): 2,061 to 5,702 s each on 4 vCPUs (AMD EPYC, Intel Xeon).", "r²SCAN relaxation, 128 runs (161 atoms): 118 to 1,322 s each on 16 vCPUs (AMD EPYC, Intel Xeon).", "HSE06 single point, 4 runs (161 atoms): 533 to 965 s each on 16 vCPUs (AMD EPYC, Intel Xeon)."]}